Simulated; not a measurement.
{"material": "amorphous SiO₂/largely crystalline HfO₂ with an oxide layer of 75% Al and 25% Ce", "family": "dipole layers between amorphous silica and largely crystalline hafnia", "design": {"dopant": "Al", "codopant": "Ce", "share": 25}, "added_cations_1e14_per_cm2": {"Al": 5.44, "Ce": 1.81}, "method": "Learned potentials made this structure. NEP89 quenched the two films, and PET-MAD relaxed them, and then, with every mass set to 25 u, melted the middle of the stack at 5000 K, held it at 3200 K for 4.5 ps, cooled it to 1400 K in 9 ps and then to 100 K, and relaxed it. r²SCAN at 500 eV (PAW, Γ point, dipole correction) then relaxed it for up to 12 steps, towards 0.12 eV/Å. Atoms tagged 0 stayed where the potentials put them, and those tagged 2 moved as one body. The undoped stacks' and crystalline oxides' values were calculated beforehand in the DFT code, with the same PAW files. A threshold shift is the vacuum step of a blank, which is the same stack with a layer of HfO₂, less this stack's.", "check_against_measurements": "This method missed its check: for six elements, differences between mean shifts were 0.32 V off, where 0.25 was allowed and predicting no change gives 0.44. That supports a large change's direction, and not its size. The other quantities are unchecked. Measured with Al alone, in other stacks: +40 mV for each 10¹⁴/cm² (Suarez-Segovia et al., IEEE Electron Device Letters), and +0.12 V for 0.56 nm of its oxide (Zheng et al., IEEE Transactions on Electron Devices, 2022). No measured shift was compared for Ce.", "limits": "There is no silicon channel, gate metal or fixed charge, and the layer was put at the interface by hand. The potentials have no explicit long-range electrostatics. PET-MAD's energies favour large dipoles more than r²SCAN's do, so it probably exaggerates differences between layers. The slab's free faces can set its gap. The melt's height is fixed by an assumed volume for each oxide, which the added thickness mostly repeats.", "note": "This is one small glass. Its step scatters from glass to glass by 0.6 to 1.2 V, depending on the layer, so only the mean of many is a prediction. A state's shares are as the DFT code divides it among the atoms, and another division would give other shares.", "zero_of_the_shifts": "The blank only adds HfO₂ to HfO₂, which should shift nothing, yet its vacuum step lies 0.26 ± 0.05 V from that of the stack with no layer, for an unknown cause. So the zero of these shifts is unsure by about that much, and those from the blank were mostly more negative than the measured ones. This layer's mean shift is negative from the blank and positive from the stack with no layer, so the calculation doesn't show which way it moves a threshold.", "threshold_shift_of_all_cells_V": {"mean": -0.021, "standard_error": 0.073, "cells": 122, "mean_from_the_stack_with_no_layer": 0.248}, "r2SCAN": {"vacuum_step_hafnia_less_silica_eV": -0.55, "slab_gap_eV": 0.891, "highest_filled_state_shares": {"Si": 0.04, "O": 0.94, "Hf": 0.0, "Al": 0.01, "Ce": 0.0}, "lowest_empty_state_shares": {"Si": 0.0, "O": 0.03, "Hf": 0.0, "Al": 0.0, "Ce": 0.96}, "threshold_shift_V": 0.154, "largest_force_left_eV_per_angstrom": 0.107, "dopants": {"Al": {"effective_coordination_number": 4.49, "oxygen_bond_angstrom": 1.825, "share_of_its_oxygens_on_Si": 0.43, "share_of_its_oxygens_on_Hf": 0.57}, "Ce": {"effective_coordination_number": 5.68, "oxygen_bond_angstrom": 2.3, "share_of_its_oxygens_on_Si": 0.38, "share_of_its_oxygens_on_Hf": 0.69}}, "Si_O_Si_bridges": 41, "oxygens_on_one_Si": 14, "O_O_bonds": 0}, "structure_from_the_learned_potentials": {"cell_angstrom": [10.5, 10.5, 30.0], "elements": "Si O O Si Si Si Si O O Si Si O Si O O O O O O Si O O Si O O O O Si O Si O Si O O O O O O Si O O O Si O Si O Si Si O Si O Si Si O O Si O O O O O O O Si O Si O O O O O O O O O O Hf O O O O O O Hf Hf O Hf Hf Hf Hf O Hf O O Hf Hf Hf O O O O O O Hf Hf O O O O O O O Hf O O Hf O O O O O Hf O Hf O O O O O O O Hf O Hf O Hf Hf O O O Hf O Hf Hf O O O Al O O Ce O O Ce Al Al O O Al O Al Al O O O", "tags": "111001111100101010001101100110101000101010111000011100101001101101110101111211211211111112111211211121221121112122111221211122121221121121112211111111111111111111111", "positions_angstrom": [[0.259, 1.991, 15.818], [4.555, 4.649, 10.839], [4.418, 7.219, 11.056], [3.596, 3.694, 6.837], [5.059, 10.08, 8.657], [7.61, 6.001, 13.13], [2.935, 3.112, 16.303], [9.14, 2.223, 13.065], [8.47, 4.637, 13.353], [0.96, 0.05, 13.362], [6.963, 6.134, 8.424], [6.933, 4.547, 8.715], [9.318, 10.119, 11.224], [4.485, 0.013, 5.446], [9.34, 2.805, 15.768], [4.47, 0.942, 7.96], [1.368, 7.789, 17.416], [0.477, 1.61, 8.104], [4.698, 9.013, 7.509], [1.615, 8.083, 7.296], [2.909, 6.107, 16.065], [10.27, 5.83, 9.557], [4.222, 6.594, 6.79], [10.314, 3.978, 11.501], [7.818, 3.586, 11.048], [10.227, 4.294, 7.446], [6.672, 10.283, 8.823], [4.901, 8.736, 11.406], [2.315, 3.345, 13.027], [5.058, 1.201, 6.443], [0.391, 1.118, 17.152], [3.952, 9.093, 6.045], [10.103, 0.272, 9.965], [4.401, 7.62, 5.509], [2.312, 8.982, 6.086], [0.42, 6.954, 7.223], [4.319, 9.123, 12.824], [8.428, 6.353, 7.722], [4.334, 3.302, 9.944], [5.656, 6.439, 7.532], [10.336, 9.8, 12.49], [4.059, 3.789, 8.384], [2.966, 2.017, 12.44], [3.458, 2.312, 10.89], [7.176, 3.223, 9.614], [4.502, 2.638, 5.993], [7.608, 0.792, 7.924], [0.862, 3.185, 7.921], [8.03, 2.126, 8.796], [7.662, 7.823, 10.901], [1.862, 0.834, 12.287], [0.706, 4.816, 10.43], [9.959, 5.845, 7.962], [2.048, 3.235, 6.821], [8.892, 8.726, 10.483], [10.395, 0.1, 8.357], [6.912, 7.061, 9.71], [1.39, 3.783, 9.348], [3.802, 5.15, 6.188], [4.504, 9.665, 10.118], [6.499, 8.643, 11.638], [8.996, 0.065, 7.495], [3.598, 5.835, 13.173], [4.597, 5.856, 11.867], [0.916, 9.347, 8.097], [8.954, 3.515, 12.204], [5.753, 2.535, 9.888], [6.004, 5.806, 12.804], [6.688, 1.162, 6.608], [1.742, 5.579, 11.361], [2.917, 7.122, 7.704], [8.306, 6.738, 11.911], [4.008, 5.15, 19.689], [1.378, 3.832, 19.991], [0.432, 9.182, 19.561], [6.808, 0.279, 24.554], [8.308, 3.913, 19.292], [1.502, 1.055, 20.109], [8.738, 6.055, 22.914], [9.206, 9.016, 17.544], [1.02, 5.82, 14.296], [10.002, 4.015, 22.172], [5.782, 2.54, 16.848], [6.636, 10.007, 19.841], [8.393, 8.5, 15.689], [6.201, 8.272, 18.604], [3.213, 1.079, 18.939], [5.216, 6.902, 20.026], [0.337, 2.432, 21.099], [5.335, 5.855, 23.423], [9.192, 7.656, 20.71], [5.597, 2.487, 21.688], [6.202, 8.48, 21.017], [3.648, 9.447, 23.382], [5.457, 4.028, 18.147], [10.421, 5.935, 21.508], [7.674, 7.633, 22.207], [3.505, 10.114, 20.476], [6.477, 3.195, 19.846], [1.36, 3.241, 15.839], [6.72, 4.857, 24.397], [8.0, 0.966, 17.51], [0.44, 7.556, 22.677], [5.568, 9.898, 23.363], [2.397, 8.595, 19.412], [5.708, 5.54, 16.718], [7.482, 2.722, 22.464], [6.222, 6.098, 21.647], [5.264, 0.282, 18.546], [3.504, 7.63, 20.974], [2.06, 2.518, 22.298], [1.269, 6.741, 19.652], [2.812, 0.59, 22.126], [6.133, 7.926, 23.534], [6.564, 5.7, 18.982], [4.806, 9.319, 17.127], [4.044, 2.363, 20.322], [6.453, 0.311, 21.746], [4.694, 4.142, 22.4], [8.561, 10.197, 20.093], [3.581, 6.587, 23.925], [2.904, 4.145, 21.188], [1.928, 9.484, 14.195], [1.659, 7.632, 15.4], [8.616, 9.313, 22.825], [9.96, 0.847, 22.269], [2.97, 9.799, 17.923], [8.972, 2.442, 24.503], [6.316, 8.077, 16.211], [1.908, 5.681, 21.891], [4.528, 1.333, 22.95], [9.592, 0.348, 18.425], [9.431, 5.479, 19.692], [8.25, 0.971, 23.384], [3.809, 7.383, 18.383], [10.199, 9.367, 21.574], [8.374, 4.098, 23.598], [9.434, 2.312, 19.589], [3.735, 8.406, 15.434], [8.495, 6.655, 17.206], [2.531, 7.714, 22.681], [1.526, 9.645, 22.43], [2.378, 5.828, 18.082], [10.035, 7.306, 18.551], [4.823, 0.136, 15.578], [7.714, 6.703, 14.57], [6.886, 1.883, 14.678], [3.772, 9.972, 14.219], [3.059, 1.7, 17.051], [3.362, 4.081, 17.581], [9.731, 5.222, 15.638], [8.035, 0.322, 11.876], [7.793, 3.864, 17.436], [4.848, 6.456, 15.041], [5.133, 1.885, 15.136], [8.025, 0.951, 13.549], [4.04, 3.336, 15.167], [10.162, 7.681, 15.287], [6.774, 6.809, 17.55], [0.474, 1.042, 14.54], [1.982, 5.036, 13.009], [7.594, 2.303, 16.41], [8.318, 10.077, 14.628], [0.391, 5.507, 17.367], [4.018, 1.281, 13.535]]}, "structure_after_r2SCAN": {"cell_angstrom": [10.5, 10.5, 30.0], "elements": "Si O O Si Si Si Si O O Si Si O Si O O O O O O Si O O Si O O O O Si O Si O Si O O O O O O Si O O O Si O Si O Si Si O Si O Si Si O O Si O O O O O O O Si O Si O O O O O O O O O O Hf O O O O O O Hf Hf O Hf Hf Hf Hf O Hf O O Hf Hf Hf O O O O O O Hf Hf O O O O O O O Hf O O Hf O O O O O Hf O Hf O O O O O O O Hf O Hf O Hf Hf O O O Hf O Hf Hf O O O Al O O Ce O O Ce Al Al O O Al O Al Al O O O", "tags": "111001111100101010001101100110101000101010111000011100101001101101110101111211211211111112111211211121221121112122111221211122121221121121112211111111111111111111111", "positions_angstrom": [[0.238, 2.13, 15.654], [4.524, 4.617, 10.81], [4.409, 7.219, 10.96], [3.596, 3.694, 6.837], [5.059, 10.08, 8.657], [7.572, 5.986, 13.028], [2.898, 3.254, 16.034], [9.137, 2.205, 12.945], [8.43, 4.628, 13.302], [0.873, 0.113, 13.245], [6.963, 6.134, 8.424], [6.933, 4.547, 8.715], [9.231, 10.161, 11.16], [4.485, 0.013, 5.446], [9.306, 2.915, 15.571], [4.47, 0.942, 7.96], [1.306, 7.938, 17.19], [0.477, 1.61, 8.104], [4.698, 9.013, 7.509], [1.615, 8.083, 7.296], [2.864, 6.201, 15.866], [10.246, 5.838, 9.552], [4.222, 6.594, 6.79], [10.336, 4.051, 11.516], [7.834, 3.635, 11.0], [10.227, 4.294, 7.446], [6.672, 10.283, 8.823], [4.892, 8.722, 11.368], [2.249, 3.388, 12.884], [5.058, 1.201, 6.443], [0.401, 1.345, 17.04], [3.952, 9.093, 6.045], [10.085, 0.293, 9.949], [4.401, 7.62, 5.509], [2.312, 8.982, 6.086], [0.42, 6.954, 7.223], [4.277, 9.08, 12.78], [8.428, 6.353, 7.722], [4.33, 3.275, 9.91], [5.656, 6.439, 7.532], [10.214, 9.849, 12.446], [4.059, 3.789, 8.384], [2.869, 2.039, 12.318], [3.416, 2.279, 10.792], [7.17, 3.221, 9.596], [4.502, 2.638, 5.993], [7.608, 0.792, 7.924], [0.862, 3.185, 7.921], [8.03, 2.126, 8.796], [7.644, 7.829, 10.868], [1.737, 0.891, 12.143], [0.713, 4.844, 10.396], [9.959, 5.845, 7.962], [2.048, 3.235, 6.821], [8.843, 8.755, 10.429], [10.395, 0.1, 8.357], [6.877, 7.08, 9.69], [1.39, 3.783, 9.348], [3.802, 5.15, 6.188], [4.502, 9.683, 10.116], [6.484, 8.605, 11.664], [8.996, 0.065, 7.495], [3.564, 5.875, 13.076], [4.564, 5.858, 11.774], [0.916, 9.347, 8.097], [8.961, 3.533, 12.144], [5.758, 2.528, 9.904], [5.973, 5.798, 12.7], [6.688, 1.162, 6.608], [1.766, 5.647, 11.268], [2.917, 7.122, 7.704], [8.314, 6.712, 11.829], [3.936, 5.336, 19.418], [1.342, 4.021, 19.71], [0.372, 9.366, 19.297], [6.763, 0.451, 24.274], [8.262, 4.089, 19.021], [1.462, 1.252, 19.828], [8.693, 6.228, 22.634], [9.154, 9.169, 17.295], [0.953, 5.879, 14.147], [9.957, 4.187, 21.892], [5.724, 2.673, 16.66], [6.603, 10.182, 19.575], [8.332, 8.582, 15.492], [6.198, 8.415, 18.355], [3.141, 1.272, 18.629], [5.168, 7.086, 19.778], [0.284, 2.608, 20.819], [5.291, 6.028, 23.143], [9.137, 7.826, 20.425], [5.55, 2.66, 21.415], [6.144, 8.667, 20.757], [3.604, 9.619, 23.102], [5.361, 4.15, 17.969], [10.382, 6.102, 21.242], [7.63, 7.806, 21.928], [3.442, 10.312, 20.183], [6.455, 3.347, 19.597], [1.313, 3.398, 15.602], [6.675, 5.029, 24.118], [7.934, 1.096, 17.282], [0.395, 7.729, 22.398], [5.523, 10.07, 23.083], [2.328, 8.786, 19.149], [5.613, 5.648, 16.536], [7.437, 2.894, 22.184], [6.171, 6.27, 21.366], [5.192, 0.417, 18.306], [3.463, 7.819, 20.699], [2.015, 2.691, 22.018], [1.21, 6.92, 19.412], [2.767, 0.763, 21.846], [6.089, 8.098, 23.254], [6.513, 5.828, 18.76], [4.748, 9.417, 16.957], [4.019, 2.568, 19.992], [6.409, 0.483, 21.466], [4.649, 4.315, 22.12], [8.524, 10.374, 19.855], [3.537, 6.759, 23.646], [2.855, 4.306, 20.942], [1.865, 9.543, 14.034], [1.579, 7.727, 15.212], [8.572, 9.485, 22.545], [9.916, 1.019, 21.989], [2.895, 9.972, 17.66], [8.928, 2.615, 24.223], [6.242, 8.145, 15.981], [1.864, 5.854, 21.611], [4.484, 1.505, 22.67], [9.531, 0.505, 18.188], [9.384, 5.64, 19.435], [8.205, 1.144, 23.104], [3.772, 7.57, 18.121], [10.156, 9.543, 21.316], [8.33, 4.27, 23.319], [9.378, 2.486, 19.317], [3.65, 8.499, 15.294], [8.446, 6.785, 17.003], [2.487, 7.886, 22.401], [1.482, 9.818, 22.15], [2.339, 5.95, 17.893], [9.97, 7.476, 18.34], [4.834, 0.195, 15.391], [7.655, 6.721, 14.446], [6.807, 2.004, 14.482], [3.714, 10.04, 14.096], [3.059, 1.794, 16.675], [3.273, 4.16, 17.371], [9.674, 5.305, 15.479], [7.92, 0.379, 11.734], [7.77, 4.023, 17.162], [4.788, 6.609, 14.871], [5.05, 1.974, 14.99], [7.918, 1.02, 13.392], [4.029, 3.495, 14.926], [10.085, 7.748, 15.068], [6.721, 6.906, 17.324], [0.454, 1.096, 14.451], [1.948, 5.079, 12.91], [7.52, 2.438, 16.194], [8.198, 10.163, 14.465], [0.37, 5.636, 17.15], [3.898, 1.31, 13.422]]}, "run_times": ["melt and quench of 2 cells with the learned potential PET-MAD, 64 runs (165 atoms): 2,062 to 5,563 s each on 4 vCPUs (AMD EPYC, Intel Xeon).", "r²SCAN relaxation, 128 runs (165 atoms): 349 to 7,947 s each on 16 vCPUs (AMD EPYC, Intel Xeon).", "HSE06 single point, 4 runs (165 atoms): 695 to 924 s each on 16 vCPUs (AMD EPYC)."]}